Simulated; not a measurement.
{"series": "CHCHCCO* → CHCHC* + CO*, on the clean faces of conductors", "what_changes": "the face", "about": "These values are gathered from the members' own records, and the series may have further members that aren't given here. A pair of members is compared in the methods that have both. The methods disagree on it if two put it in opposite orders, each by more than any stated margin, and it's otherwise too close to tell if one is within that margin. Signs are counted likewise. A percentage is null where the mean size is within the margin. Agreement between methods doesn't show that they're right.", "quantities": [{"quantity": "the reaction's energy, in eV", "methods_and_checks": ["Plane-wave PAW DFT. rev-vdW-DF2 made the structures and vibrations, from starts that learned potentials proposed, and r²SCAN+rVV10, optB88-vdW and RPBE are single points on those structures. optB88-vdW is close kin to rev-vdW-DF2, so their agreement shows little, and RPBE has no dispersion, so it binds large fragments too weakly. A star marks what is adsorbed. Each fragment is alone in its cell on a clean face, where a film that grows is crowded and rough. Energies are electronic, with no zero-point energy unless they say so. Against 9 binding energies of H, O and small molecules on Ru, Rh and Ir, derived from measurements, the mean absolute error was 0.33 eV (29% of the mean size) in rev-vdW-DF2, 0.49 (43%) in r²SCAN+rVV10, 0.33 (29%) in optB88-vdW and 0.29 (25%) in RPBE. In rev-vdW-DF2, all of them were too strong. RPBE's error is mostly that of NH₃ and two alkanes, which it binds too weakly or not at all. In rev-vdW-DF2, 7 differences between them of over 0.2 eV (0.61 on average) were 25% off, and 100% had the right sign. So rev-vdW-DF2 missed our pass mark (0.2 eV and 25%, with differences under 50% off and 85% right in sign). Trends between faces are barely tested. No measured case had a halogen, a precursor or a large ligand, or was on Mo or a compound."], "members": [{"member": "Ir(100)", "rev-vdW-DF2": -0.62, "r²SCAN+rVV10": -0.75, "optB88-vdW": -0.68, "RPBE": -0.78}, {"member": "Ir(111)", "rev-vdW-DF2": -0.89, "r²SCAN+rVV10": -1.1, "optB88-vdW": -0.89, "RPBE": -0.99}, {"member": "Rh(100)", "rev-vdW-DF2": -0.53, "r²SCAN+rVV10": -0.66, "optB88-vdW": -0.52, "RPBE": -0.62}, {"member": "Ru(10-15)", "rev-vdW-DF2": -1.02, "r²SCAN+rVV10": -1.1, "optB88-vdW": -1.05, "RPBE": -1.07}], "agreement": {"margin": 0.05, "all methods but RPBE": {"on_each_member's_sign": {"agree": 4, "disagree": 0}, "on_each_pair's_order": {"agree": 5, "disagree": 0, "too_close_to_tell": 1}}, "all methods": {"on_each_member's_sign": {"agree": 4, "disagree": 0}, "on_each_pair's_order": {"agree": 5, "disagree": 0, "too_close_to_tell": 1}}, "r²SCAN+rVV10 against rev-vdW-DF2": {"on_each_member's_sign": {"agree": 4, "disagree": 0}, "on_each_pair's_order": {"agree": 5, "disagree": 0, "too_close_to_tell": 1}, "mean_difference": -0.138, "mean_absolute_difference_as_percent_of_the_mean_size": 18.0, "mean_absolute_difference_in_changes_between_members_as_percent_of_their_mean_size": 22.4}, "optB88-vdW against rev-vdW-DF2": {"on_each_member's_sign": {"agree": 4, "disagree": 0}, "on_each_pair's_order": {"agree": 6, "disagree": 0}, "mean_difference": -0.02, "mean_absolute_difference_as_percent_of_the_mean_size": 3.3, "mean_absolute_difference_in_changes_between_members_as_percent_of_their_mean_size": 13.8}, "RPBE against rev-vdW-DF2": {"on_each_member's_sign": {"agree": 4, "disagree": 0}, "on_each_pair's_order": {"agree": 6, "disagree": 0}, "mean_difference": -0.1, "mean_absolute_difference_as_percent_of_the_mean_size": 13.1, "mean_absolute_difference_in_changes_between_members_as_percent_of_their_mean_size": 19.5}}}, {"quantity": "the barrier, as the rise from the reactants to the highest of them, the top and the products, in eV", "methods_and_checks": ["Plane-wave PAW DFT. rev-vdW-DF2 made the structures and vibrations, from starts that learned potentials proposed, and r²SCAN+rVV10, optB88-vdW and RPBE are single points on those structures. optB88-vdW is close kin to rev-vdW-DF2, so their agreement shows little, and RPBE has no dispersion, so it binds large fragments too weakly. A star marks what is adsorbed. Each fragment is alone in its cell on a clean face, where a film that grows is crowded and rough. Energies are electronic, with no zero-point energy unless they say so. Against 15 barriers of small molecules on Ru, Rh, Ir and NiAl, derived from measurements (three are those of functionals that match molecular beams, one of them RPBE), the mean absolute error was 0.41 eV (46% of the mean size) in rev-vdW-DF2, 0.50 (55%) in r²SCAN+rVV10, 0.35 (39%) in optB88-vdW and 0.16 (18%) in RPBE. On average rev-vdW-DF2 put the 7 from the gas 0.56 eV (77%) too low, the 5 splittings on the surface 0.29 eV (31%) too low and the 3 recombinations 0.28 eV (22%) too high. In rev-vdW-DF2, 29 differences between them of over 0.2 eV (0.87 on average) were 58% off, and 86% had the right sign. So rev-vdW-DF2 missed our pass mark (0.2 eV and 25%, with differences under 50% off and 85% right in sign). RPBE met it. Trends between faces are barely tested. No measured case had a halogen, a precursor or a large ligand, or was on Mo or a silicide."], "members": [{"member": "Ir(100)", "rev-vdW-DF2": 0.45, "r²SCAN+rVV10": 0.41, "optB88-vdW": 0.44, "RPBE": 0.45}, {"member": "Ir(111)", "rev-vdW-DF2": 0.33, "r²SCAN+rVV10": 0.2, "optB88-vdW": 0.36, "RPBE": 0.29}, {"member": "Rh(100)", "rev-vdW-DF2": 0.55, "r²SCAN+rVV10": 0.51, "optB88-vdW": 0.53, "RPBE": 0.54}, {"member": "Ru(10-15)", "rev-vdW-DF2": 0.6, "r²SCAN+rVV10": 0.7, "optB88-vdW": 0.58, "RPBE": 0.42}], "agreement": {"margin": 0.05, "all methods but RPBE": {"on_each_member's_sign": {"agree": 4, "disagree": 0}, "on_each_pair's_order": {"agree": 5, "disagree": 0, "too_close_to_tell": 1}}, "all methods": {"on_each_member's_sign": {"agree": 4, "disagree": 0}, "on_each_pair's_order": {"agree": 4, "disagree": 1, "too_close_to_tell": 1}}, "r²SCAN+rVV10 against rev-vdW-DF2": {"on_each_member's_sign": {"agree": 4, "disagree": 0}, "on_each_pair's_order": {"agree": 5, "disagree": 0, "too_close_to_tell": 1}, "mean_difference": -0.0275, "mean_absolute_difference_as_percent_of_the_mean_size": 16.1, "mean_absolute_difference_in_changes_between_members_as_percent_of_their_mean_size": 75.8}, "optB88-vdW against rev-vdW-DF2": {"on_each_member's_sign": {"agree": 4, "disagree": 0}, "on_each_pair's_order": {"agree": 5, "disagree": 0, "too_close_to_tell": 1}, "mean_difference": -0.005, "mean_absolute_difference_as_percent_of_the_mean_size": 4.1, "mean_absolute_difference_in_changes_between_members_as_percent_of_their_mean_size": 17.6}, "RPBE against rev-vdW-DF2": {"on_each_member's_sign": {"agree": 4, "disagree": 0}, "on_each_pair's_order": {"agree": 4, "disagree": 0, "too_close_to_tell": 2}, "mean_difference": -0.0575, "mean_absolute_difference_as_percent_of_the_mean_size": 11.9, "mean_absolute_difference_in_changes_between_members_as_percent_of_their_mean_size": 62.6}}}]}